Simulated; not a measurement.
{"formula": "GaSb", "crystal": "GaSb", "space_group": "F-43m", "property": "how much a point defect lowers the lattice thermal conductivity", "of": {"defect": "Ge on Ga's site", "site": "4a (0, 0, 0)", "charge": 1, "unpaired_electrons": 0, "guest's_distance_from_that_site_in_r²SCAN_Å": 0.01, "masses_amu": {"Ge": 72.6, "Ga": 69.7}, "1e20_per_cm3_as_percent_of_the_atoms": 0.29}, "series": ["Defects on Ga's site in GaSb, at a charge of +1, as scatterers of heat", "Ge on Ga's site in GaSb, at each charge, as a scatterer of heat", "Ge on Ga's site in different crystals, at a charge of +1, as a scatterer of heat"], "method": {"programs": "VASP 6.6.1 for the forces, phono3py 4.13 for three-phonon scattering and the Boltzmann equation, FourPhonon 1.3 for four-phonon scattering, and our own scripts for the sum over the three lowest branches, isotope scattering (by Tamura's formula), relaxations, force constants and T-matrix", "steps": ["The defect's spin and starting structure were taken from a separate search of ours in VASP, among several structures. By that search's energies in r²SCAN+rVV10, set against HSE06's band edges, this is its stable charge for Fermi levels from 0 to 0.86 eV above the valence-band top, in a gap of 0.88 eV.", "It was relaxed in r²SCAN in supercells of 64 and 216 sites, and from r²SCAN's structure in HSE06 and in PBEsol in 64, each at that method's own lattice constants, in a uniform background charge. Since one k-point can distort a defect in the small supercell, r²SCAN relaxed it there with 4 symmetric ones, and the force that one alone then leaves was taken out of the other two methods' relaxations. Its distances and stretching constants are given for the large supercell in r²SCAN, and for the small one in the other two.", "In each of those, force constants were calculated for the guest and its first neighbours, and for any far-moved or spin-bearing atoms and their neighbours, by moves of ±0.02 Å, with symmetry used for equivalent atoms. In r²SCAN's small supercell that was done for the nearest 17 atoms, out to about the second neighbours, and every method takes the outer ones' part from there. HSE06 and PBEsol take the change from the small supercell to the large one from r²SCAN. Further out, to about 12 Å, the change in the force constants comes from the defect's strain and the pure crystal's third-order constants.", "Each phonon's rate of scattering is the T-matrix's, which holds to all orders for one defect in an endless crystal (after Mingo and others, 2010). It's averaged over the defect's orientations, multiplied by the concentration, and added to the phonon's other rates. A rate that is given for a frequency is a weighted mean over the phonons within about 12% of it, each scaled to it as the fourth power (or within about 20% and as the square, for the pure crystal's). So near a sharp resonance it can be far from the rate at that very frequency. Mass and bonds interfere, so their separate parts don't add up to the whole. A resonance here is a frequency at which one scattering channel's phase shift rises through an odd multiple of π/2, where that channel scatters as strongly as it can. It may be sharp or very broad, and is counted only if the shift goes on by at least 0.1π before it falls back. The shifts are found with the crystal's spectrum smoothed over about 0.2% of its highest frequency, so a resonance that needs a sharper feature of that spectrum, such as a flat band's edge, isn't counted. In 200 tests on coarser grids of frequencies and wavevectors, 96% gave the same result within 3%. In the others the lowest resonance moved by up to 60%, or was found on only one grid.", "The pure crystal was relaxed in each method, at 0 K and with no thermal expansion. HSE06's was relaxed in r²SCAN with the hybrid's change in the forces and stress added, as found in a supercell of 64 atoms.", "Its harmonic force constants come from moving each atom by ±0.02 Å, in r²SCAN in a supercell of 216 atoms. HSE06's and PBEsol's are those, plus the method's own difference from r²SCAN in 64 atoms. Each supercell has one k-point, away from Γ, and a cutoff of 420 eV. The host's Ga has its d shell in the PAW core. The dipoles' long-range part has VASP's Born charges in PBEsol, and the electronic permittivity in r²SCAN from our DFT code. It's multiplied by 1.07 in HSE06 and 0.92 in PBEsol, as fitted to their distant force constants.", "Its third- and fourth-order constants were fitted to the forces in small, randomly shaken supercells, in r²SCAN and in PBEsol. HSE06 has no fit of its own. It takes r²SCAN's, with the third order multiplied by 1.07, the ratio of the two methods' cubic forces in one shaken supercell.", "The conductivity is the lattice's alone, with three-phonon, four-phonon and natural isotope scattering, and is a mean over directions unless one is named. Relaxation times were summed over a mesh of 29,791 wavevectors, except in the three lowest branches, which our own script summed over 6,000 distinct ones that crowd towards Γ. There the three- and four-phonon rates are interpolated, with the three-phonon ones near Γ calculated on meshes two and four times as fine. For longer waves than were calculated, both are taken to fall as the square of the frequency. What the full solution of the Boltzmann equation adds to the relaxation times' result was taken from a mesh of 9,261 wavevectors, and the tunnelling between branches was added."], "known_error": "This method missed our pass mark against measurements at 300 K. For 11 impurities that give few free carriers, r²SCAN's added thermal resistivity is typically off by a factor of 1.6, either way, where the mark was 1.5. The worst three are off by 2.5 to 3, and the conductivity itself typically by 22%. Of 21 pairs of their samples that differ clearly, 15 are in the right order. A twelfth impurity gave no result. It's much worse for dopants that give free carriers. For five in Si, 3C-SiC and GaN, the measured added resistivity is typically four times r²SCAN's, and can be far more, probably because the carriers' own scattering is left out. So these values aren't those of a crystal with that many free carriers. The change in the force constants is cut off beyond the nearest atoms, in every method alike. Against r²SCAN's own forces for a frozen sound wave, on ten dopants, that put the bonds' part of the scattering off by about 10% in the middle of the acoustic band, and by a typical factor of 1.5 (2.7 at worst) at the lowest frequencies tested, either way. Against published calculations of 12 defects, r²SCAN's added resistivity is within 40% for nine. For three shallow dopants it's about two to four times smaller than theirs, which we haven't explained."}, "results": {"r²SCAN": {"mean_conductivity_at_300_K_without_free_carriers_W_per_m_K": {"pure": 36.0, "1e17 per cm³": 36.0, "1e18 per cm³": 35.9, "1e19 per cm³": 35.7, "1e20 per cm³": 34.1, "1e21 per cm³": 26.2}, "defects_per_cm3_that_lower_it_by": {"a tenth": 2.2e+20, "half": "over 1e21"}, "with_1e20_defects_per_cm3": {"fall_at_300_K_percent": 5.3, "added_thermal_resistivity_at_300_K_m_K_per_kW": 1.6, "conductivity_at_300_K_with_part_of_the_scattering_W_per_m_K": {"the change of mass alone": 35.9, "the change of the bonds alone": 34.0}, "other_conductivities_W_per_m_K": {"at 200 K": {"pure": 58.8, "with_defects": 54.0}, "at 400 K": {"pure": 25.2, "with_defects": 24.3}, "at 600 K": {"pure": 15.2, "with_defects": 14.8}, "with boundaries that limit free paths to 20 nm, at 300 K": {"pure": 4.6, "with_defects": 4.4}, "with boundaries that limit free paths to 100 nm, at 300 K": {"pure": 11.0, "with_defects": 10.3}, "with boundaries that limit free paths to 1000 nm, at 300 K": {"pure": 23.4, "with_defects": 22.0}}, "below_which_half_of_the_heat_is_carried_by_relaxation_times_at_300_K": {"frequency_THz": {"pure": 1.2}, "free_path_nm": {"pure": 530}}, "mean_scattering_rates_of_phonons_at_300_K_per_ns": {"0.5 THz": {"by_the_defects": 0.0026, "by_their_mass_alone": 3.4e-05, "by_their_bonds_alone": 0.0026, "in_the_pure_crystal": 1.8}, "1 THz": {"by_the_defects": 0.052, "by_their_mass_alone": 0.00082, "by_their_bonds_alone": 0.052, "in_the_pure_crystal": 2.5}, "1.5 THz": {"by_the_defects": 2.0, "by_their_mass_alone": 0.014, "by_their_bonds_alone": 2.2, "in_the_pure_crystal": 15}, "2 THz": {"by_the_defects": 6.4, "by_their_mass_alone": 0.041, "by_their_bonds_alone": 6.9, "in_the_pure_crystal": 44}, "3 THz": {"by_the_defects": 0.67, "by_their_mass_alone": 0.0045, "by_their_bonds_alone": 0.58, "in_the_pure_crystal": 50}}}, "lowest_resonance": "none up to 3.3 THz, below which over 90% of the pure crystal's heat is carried", "the_guest's_neighbours": [{"to": "4 Sb", "distance_Å": 2.68, "stretching_constant_eV_per_Å2": 5.2}], "Ga's_neighbours_in_the_pure_crystal": [{"to": "4 Sb", "distance_Å": 2.66, "stretching_constant_eV_per_Å2": 5.1}], "principal_stiffnesses_against_moving_that_atom_alone_eV_per_Å2": {"Ge": [9.1, 9.1, 9.1], "Ga in the pure crystal": [7.9, 7.9, 7.9]}}, "PBEsol": {"mean_conductivity_at_300_K_without_free_carriers_W_per_m_K": {"pure": 29.6, "1e17 per cm³": 29.6, "1e18 per cm³": 29.6, "1e19 per cm³": 29.4, "1e20 per cm³": 27.8, "1e21 per cm³": 20.9}, "defects_per_cm3_that_lower_it_by": {"a tenth": 1.8e+20, "half": "over 1e21"}, "with_1e20_defects_per_cm3": {"fall_at_300_K_percent": 6.1, "added_thermal_resistivity_at_300_K_m_K_per_kW": 2.2, "conductivity_at_300_K_with_part_of_the_scattering_W_per_m_K": {"the change of mass alone": 29.6, "the change of the bonds alone": 27.7}, "other_conductivities_W_per_m_K": {"at 200 K": {"pure": 49.8, "with_defects": 45.0}, "at 400 K": {"pure": 20.4, "with_defects": 19.5}, "at 600 K": {"pure": 11.8, "with_defects": 11.6}, "with boundaries that limit free paths to 20 nm, at 300 K": {"pure": 4.13, "with_defects": 3.94}, "with boundaries that limit free paths to 100 nm, at 300 K": {"pure": 9.46, "with_defects": 8.83}, "with boundaries that limit free paths to 1000 nm, at 300 K": {"pure": 19.6, "with_defects": 18.2}}, "below_which_half_of_the_heat_is_carried_by_relaxation_times_at_300_K": {"frequency_THz": {"pure": 1.2}, "free_path_nm": {"pure": 420}}, "mean_scattering_rates_of_phonons_at_300_K_per_ns": {"0.5 THz": {"by_the_defects": 0.0031, "by_their_mass_alone": 4.1e-05, "by_their_bonds_alone": 0.0031, "in_the_pure_crystal": 1.9}, "1 THz": {"by_the_defects": 0.085, "by_their_mass_alone": 0.0012, "by_their_bonds_alone": 0.088, "in_the_pure_crystal": 3.7}, "1.5 THz": {"by_the_defects": 6.9, "by_their_mass_alone": 0.027, "by_their_bonds_alone": 7.1, "in_the_pure_crystal": 24}, "2 THz": {"by_the_defects": 4.5, "by_their_mass_alone": 0.031, "by_their_bonds_alone": 4.9, "in_the_pure_crystal": 53}, "3 THz": {"by_the_defects": 0.78, "by_their_mass_alone": 0.0049, "by_their_bonds_alone": 0.68, "in_the_pure_crystal": 98}}}, "lowest_resonance": "none up to 2.6 THz, below which over 90% of the pure crystal's heat is carried", "the_guest's_neighbours": [{"to": "4 Sb", "distance_Å": 2.68, "stretching_constant_eV_per_Å2": 5.2}], "Ga's_neighbours_in_the_pure_crystal": [{"to": "4 Sb", "distance_Å": 2.65, "stretching_constant_eV_per_Å2": 5.1}], "principal_stiffnesses_against_moving_that_atom_alone_eV_per_Å2": {"Ge": [8.8, 8.8, 8.8], "Ga in the pure crystal": [7.7, 7.7, 7.7]}}}, "structure": {"host": {"cell_in_Å": {"r²SCAN": {"a": 6.136}, "PBEsol": {"a": 6.127}}, "sites_in_r²SCAN": [["Ga", "4a", 0.0, 0.0, 0.0], ["Sb", "4c", 0.25, 0.25, 0.25]], "starting_structure": "a calculated one from the Materials Project"}, "the_guest's_place_in_r²SCAN_as_fractions_of_the_cell": [0.999, 0.0, 0.0], "nearby_atoms_in_r²SCAN_in_Å_from_the_guest_with_x_along_a_and_y_in_the_plane_of_a_and_b": [["Ge", 0.0, 0.0, 0.0], ["Sb", 1.55, 1.55, 1.54], ["Sb", -1.55, -1.55, 1.55], ["Sb", -1.54, 1.55, -1.55], ["Sb", 1.55, -1.54, -1.55], ["Ga", -3.08, -3.08, -0.03], ["Ga", -3.08, -0.03, -3.08], ["Ga", 3.08, -0.03, 3.08], ["Ga", 0.03, -3.08, 3.08], ["Ga", 3.08, -3.08, 0.03], ["Ga", -0.03, -3.08, -3.08], ["Ga", -3.07, 3.08, 0.03], ["Ga", -3.08, 0.03, 3.08], ["Ga", -0.03, 3.08, 3.08], ["Ga", 3.08, 3.08, -0.03], ["Ga", 0.04, 3.08, -3.08], ["Ga", 3.08, 0.03, -3.08]]}, "notes": {"on all the methods": ["These values are for this defect alone, spread at random, with no clusters or precipitates. The higher concentrations may be far more than the crystal can dissolve.", "A charged defect comes with free carriers or with other defects that balance its charge, and their own scattering is left out, as is any heat that carriers conduct. For a shallow dopant, the free carriers can scatter more than the dopant does.", "The charge's pull on the ions is included only within the supercell. In 16 tests in r²SCAN, carrying it on to 11 Å by Coulomb's law typically raised the added resistivity by about 10% (from −4 to +21%), so it's probably a little low here, unless other charges screen that pull. The rates at the lowest frequencies typically rose by half, and at most nearly threefold, while some others fell. In 56 more tests it moved the lowest resonance by over 10% in about a tenth, and at most by a factor of two.", "Spin–orbit coupling is left out.", "In r²SCAN, the added resistivity at 1e20 per cm³ changes by 1% without the finest mesh of wavevectors, by relaxation times, and by 20% if the second neighbours' own force constants come from the strain alone. So the change in the bonds reaches far, and some of it probably lies beyond the atoms that were moved.", "The pure crystal's band gap closes, or nearly so, at Γ in PBEsol. The supercells' k-points avoid Γ, and have a gap.", "The pure crystal's own force constants and scattering rates were calculated once beforehand, in 258 core-hours, which the runs below leave out.", "VASP prints its BRMIX warning once in a charged cell's first, rough run, since that starts from neutral atoms' density. That one is harmless."]}, "run_times": ["r²SCAN relaxation in VASP, 3 runs (64 to 216 atoms): 494 to 1,677 s each on 32 vCPUs (AMD EPYC, Intel Xeon).", "r²SCAN relaxation in VASP (64 atoms): 71 s on 16 vCPUs (AMD EPYC).", "r²SCAN force constants in VASP (64 atoms): 893 s on 16 vCPUs (AMD EPYC).", "the change in the force constants, and the supercell's stability, 4 runs: 1 to 2 s each on 4 vCPUs (AMD EPYC).", "r²SCAN force constants in VASP, 2 runs (216 atoms): 1,476 to 3,823 s each on 32 vCPUs (AMD EPYC, Intel Xeon).", "the T-matrix, and the Boltzmann equation in phono3py, 3 runs: 277 to 296 s each on 16 vCPUs (Intel Xeon).", "the scattering's phase shifts, for any resonances, 3 runs: 80 to 88 s each on 16 vCPUs (Intel Xeon).", "HSE06 relaxation in VASP (64 atoms): 622 s on 16 vCPUs (Intel Xeon).", "HSE06 force constants in VASP (64 atoms): 1,815 s on 16 vCPUs (AMD EPYC).", "PBEsol relaxation in VASP (64 atoms): 61 s on 16 vCPUs (AMD EPYC).", "PBEsol force constants in VASP (64 atoms): 224 s on 16 vCPUs (AMD EPYC)."]}